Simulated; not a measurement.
{"formula": "Ag2HgSiTe2Se2", "space_group": "C2", "property": "band gap", "method": {"name": "HSE06, without phonons or spin–orbit coupling, but for the values that name the coupling", "program": "dft", "known_error": "In our tests on 80 compounds of Cu or Ag, HSE06 missed the measured gap by 0.35 eV on average, and was usually too narrow."}, "notes": ["The change that spin–orbit coupling makes to the gap is from HSE06 made self-consistent with it."], "structure": {"cell": {"a": 13.377, "b": 6.056, "c": 6.024, "beta": 115.11}, "sites": [["Ag", "4c", 0.2454, 0, 0.292], ["Hg", "2a", 0, 0.609, 0], ["Si", "2b", 0, 0.0854, 0.5], ["Te", "4c", 0.1346, 0.8299, 0.8264], ["Se", "4c", 0.1062, 0.2772, 0.3553]], "relaxed_in": "r²SCAN+rVV10", "starting_structure": "a calculated one from the Open Quantum Materials Database"}, "values": {"band_gap_eV": 1.01, "gap_type": "direct", "valence_top_at": "Γ", "conduction_bottom_at": "Γ", "least_direct_gap_eV": 1.01, "band_gap_with_spin_orbit_eV": 0.86, "least_direct_gap_with_spin_orbit_eV": 0.86}, "ground_state": {"method": "r²SCAN+rVV10", "program": "dft", "energy_above_hull_meV_per_atom": 67, "band_gap_eV": 0.58, "band_gap_with_spin_orbit_eV": 0.46, "magnetic_order": "none"}, "notes_on_the_results": {"notes": ["The coupling changes the ground state's gap, and its direct gaps on average, by so little that the bands are taken not to be inverted by it."]}, "run_times": {"this_property": ["HSE06 single point with band energies, 3 runs (8 atoms): from 23 s (32 k-points, bands at 2 k-points) to 38 s (42 k-points, bands at 3 k-points) on 16 vCPUs (AMD EPYC), summing to 94 s.", "HSE06 single point, 3 runs (8 atoms): from 42 s (32 k-points) to 64 s (75 k-points) on 16 vCPUs (AMD EPYC), summing to 2.8 min.", "HSE06+SOC single point with band energies (8 atoms, 42 k-points, bands at 2 k-points): 2.6 min on 32 vCPUs (AMD EPYC).", "Together these used 2.5 vCPU-hours."]}}